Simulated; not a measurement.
{"formula": "C12H16Cl2O2", "space_group": "P2_1/c", "property": "band gap", "method": {"name": "HSE06, without phonons or spin–orbit coupling, but for the values that name the coupling", "program": "dft", "known_error": "In our tests on crystals of molecules or rare-gas atoms, HSE06's gap was 2 to 4.6 eV narrower than our G₀W₀'s and 3.8 narrower than one measured band gap, though 0.3 above one edge of absorption."}, "notes": ["Coordinates of k are in the reciprocal axes of the conventional cell."], "values": {"band_gap_eV": 4.47, "gap_type": "indirect, but nearly direct", "valence_top_at": "zone-boundary point k = (0.5, 0, 0)", "conduction_bottom_at": "zone-boundary point k = (0, 0.5, 0.5)", "least_direct_gap_eV": 4.48, "least_direct_gap_at": "zone-boundary point k = (0.5, 0, 0)", "band_gap_with_spin_orbit_eV": 4.47}, "structure": {"cell": {"a": 4.908, "b": 8.159, "c": 15.073, "beta": 94.56}, "sites": [["C", "4e", 0.0113, 0.2036, 0.4369], ["C", "4e", 0.0249, 0.5498, 0.2096], ["C", "4e", 0.1606, 0.1218, 0.3652], ["C", "4e", 0.3143, 0.6101, 0.4574], ["C", "4e", 0.3252, 0.591, 0.5498], ["C", "4e", 0.4892, 0.519, 0.4087], ["H", "4e", 0.0868, -0.0043, 0.2382], ["H", "4e", 0.1119, 0.6147, 0.0291], ["H", "4e", 0.1571, 0.2396, 0.9864], ["H", "4e", 0.1687, 0.6407, 0.2381], ["H", "4e", 0.1697, 0.6927, 0.4228], ["H", "4e", 0.2911, 0.2118, 0.3353], ["H", "4e", 0.296, 0.0276, 0.3957], ["H", "4e", 0.4821, 0.5309, 0.3369], ["O", "4e", 0.1655, 0.6748, 0.6042], ["Cl", "4e", 0.2327, 0.1155, 0.67]], "relaxed_in": "r²SCAN+rVV10", "starting_structure": "a measured one from the Crystallography Open Database"}, "ground_state": {"method": "r²SCAN+rVV10", "program": "dft", "energy_above_hull_meV_per_atom": 174, "band_gap_eV": 3.62, "magnetic_order": "none"}, "notes_on_the_results": {"notes": ["Spin–orbit coupling doesn't change the gap in r²SCAN on this structure, and so is taken not to change HSE06's."]}, "run_times": {"this_property": ["HSE06 single point with band energies (64 atoms, 18 k-points, bands at 6 k-points): 26 s on 32 vCPUs (AMD EPYC).", "r²SCAN single point, 2 runs (64 atoms): 7 s (16 k-points) and 16 s (72 k-points) on 16 vCPUs (AMD EPYC).", "r²SCAN single point with band energies, 2 runs (64 atoms, 16 k-points): 15 s (bands at 31 k-points) and 24 s (bands at 67 k-points) on 16 vCPUs (AMD EPYC).", "r²SCAN+SOC single point with band energies (64 atoms, 16 k-points, with a search for the band edges over many further k-points): 20 s on 16 vCPUs (AMD EPYC).", "Together these used 36 vCPU-minutes.", "Of these, the runs added for a study of the band edges with spin–orbit coupling (methods run: r²SCAN, r²SCAN+SOC) used 22 vCPU-minutes.", "A calculation may also rest on runs that weren't added for it."]}}